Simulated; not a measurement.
{"formula": "VNi3", "space_group": "I4/mmm", "property": "lattice thermal conductivity", "of": {"temperature_K": 300}, "method": {"name": "the phonons' Boltzmann equation with three-phonon, four-phonon and isotope scattering but none by electrons, and wave-like tunnelling between branches, on forces from r²SCAN", "program": "The DFT code, phono3py 4.13 and FourPhonon 1.3, with our own scripts for the force constants", "known_error": "In our test on six metals, against the lattice's part in published calculations that have the electrons' scattering, three came within 15% and three were about 2 to 4 times too high, and four carbides and nitrides that we checked for their high values were 4 to 9 times too high."}, "notes": ["The conductivity is a mean over directions, for the perfect lattice as it is at 0 K, whether or not that survives to this temperature.", "The force constants were fitted to the forces in 96 randomly displaced supercells, without the long-range forces of Born charges, which need a gap.", "In r²SCAN the crystal has no gap, or one of under 0.1 eV. Heat that electrons carry, which is most of a good metal's, is left out, and so is their scattering of phonons. In our test, InAs, InSb and black phosphorus, whose calculated gaps are under 0.1 eV, came within 13% of their measured conductivities. Cu, TiC and θ-TaN came within 15% of the lattice's part in published calculations that have that scattering, but W was 4 times as high. Al was about 2 to 3.5 times as high as published even without it.", "The strongest bonds set the cubic forces' share, which says little of a loosely held atom.", "The carriers' medians are weighted by the heat that each mode carries, and that of the free path needn't be the product of the other two. These medians follow whichever modes still carry the heat, so more scattering can raise them.", "Branches are counted from the lowest at each wavevector.", "The phonons' mesh has 4,046 wavevectors, and a listed mode's share of the heat is that of all its equivalent wavevectors together. The modes nearest Γ also stand for the longer waves that the mesh misses, so their shares, and those of the lowest frequencies, depend on the mesh.", "Tunnelling between branches is in the conductivity, and is left out of the shares of the heat and of the medians. Tunnelling isn't calculated again for any figure in grains, with one isotope or without four-phonon scattering.", "The grains' walls are taken to scatter every phonon.", "The heat capacity and the diffusivity too are the vibrations' alone.", "The supercells' electrons are smeared by 0.2 eV, which weakens any anomaly that comes from the Fermi surface.", "Wavevectors q are in the reciprocal axes of the conventional cell."], "values": {"conductivity_W_per_m_K": 24, "conductivity_by_axis_W_per_m_K": {"a": 25, "b": 25, "c": 21}, "isotopically_pure_conductivity_W_per_m_K": 27, "conductivity_in_100_nm_grains_W_per_m_K": 18, "lattice_thermal_diffusivity_mm2_per_s": 6.8, "isochoric_heat_capacity_MJ_per_m3_K": 3.49, "heat_carriers": {"median_free_path_nm": 19, "median_speed_km_per_s": 2.6, "median_lifetime_ps": 8.0, "percent_of_heat_capacity_that_carries_half_the_heat": 9.2}, "frequency_below_which_heat_is_carried_cm-1": {"50%": 157, "90%": 228}, "percent_of_heat_by_frequency_cm-1": {"0 to 25": 1, "25 to 50": 8, "50 to 75": 8, "75 to 100": 8, "100 to 125": 10, "125 to 150": 13, "150 to 175": 12, "175 to 200": 16, "200 to 225": 13, "225 to 250": 7, "over 250": 3}, "percent_of_heat_by_branch": {"1": 18, "2": 18, "3": 25, "4": 6, "5": 8, "6": 7, "7 to 12": 18}, "modes_that_carry_the_most_heat": [{"branch": 3, "at": "q = (1/17, 0, 0)", "equivalent_wavevectors": 4, "frequency_cm-1": 34, "speed_km_per_s": 6.0, "lifetime_ps": 90, "percent_of_heat": 2.3}, {"branch": 3, "at": "q = (0, 0, 1/7)", "equivalent_wavevectors": 2, "frequency_cm-1": 42, "speed_km_per_s": 6.2, "lifetime_ps": 66, "percent_of_heat": 1.1}, {"branch": 3, "at": "q = (1/17, 0, 1/7)", "equivalent_wavevectors": 8, "frequency_cm-1": 59, "speed_km_per_s": 6.6, "lifetime_ps": 17, "percent_of_heat": 1.0}, {"branch": 3, "at": "q = (1/17, 1/17, 0)", "equivalent_wavevectors": 4, "frequency_cm-1": 55, "speed_km_per_s": 6.7, "lifetime_ps": 26, "percent_of_heat": 0.7}, {"branch": 3, "at": "q = (2/17, 1/17, 1/7)", "equivalent_wavevectors": 16, "frequency_cm-1": 96, "speed_km_per_s": 6.5, "lifetime_ps": 8.7, "percent_of_heat": 0.7}, {"branch": 3, "at": "q = (1/17, 1/17, 1/7)", "equivalent_wavevectors": 8, "frequency_cm-1": 73, "speed_km_per_s": 6.8, "lifetime_ps": 13, "percent_of_heat": 0.7}, {"branch": 2, "at": "q = (1/17, 0, 0)", "equivalent_wavevectors": 4, "frequency_cm-1": 24, "speed_km_per_s": 4.2, "lifetime_ps": 56, "percent_of_heat": 0.7}, {"branch": 3, "at": "q = (2/17, 0, 0)", "equivalent_wavevectors": 4, "frequency_cm-1": 67, "speed_km_per_s": 5.8, "lifetime_ps": 34, "percent_of_heat": 0.6}], "heat_capacity_weighted_anharmonic_linewidth_percent_of_frequency": 0.49, "cubic_forces_at_classical_thermal_displacements_percent_of_harmonic": 14, "four_phonon_percent_of_heat_carrying_phonons_scattering": 14, "tunnelling_percent_of_conductivity": 1}, "structure": {"cell": {"a": 3.49, "c": 7.131}, "sites": [["V", "2a", 0, 0, 0], ["Ni", "2b", 0, 0, 0.5], ["Ni", "4d", 0, 0.5, 0.25]], "relaxed_in": "r²SCAN", "starting_structure": "a measured one from the Crystallography Open Database"}, "ground_state": {"method": "r²SCAN", "program": "dft", "energy_above_hull_meV_per_atom": 0, "magnetic_order": "none"}, "notes_on_the_results": {"notes": ["The conductivity would be 21% higher without four-phonon scattering, and 6% lower in the relaxation-time approximation.", "Our own correction for the longest sound waves, which phono3py's mesh samples poorly, gives 4% of the conductivity.", "A separate calculation of its harmonic spectrum, by frozen waves, found no imaginary mode at its own wavevectors."]}, "run_times": {"this_property": ["Drawing of randomly displaced supercells: 1 s on 4 vCPUs (AMD EPYC).", "r²SCAN single point, 88 runs: from 13 s (20 atoms, 72 k-points) to 4.4 min (32 atoms, 144 k-points) on 16 vCPUs, summing to 77 min.", "r²SCAN single point, 12 runs (16 atoms): from 29 s (80 k-points) to 49 s (108 k-points) on 4 vCPUs (AMD EPYC), summing to 8.4 min.", "phono3py and FourPhonon, phonon Boltzmann transport with three-phonon scattering and randomly sampled four-phonon processes, after a fit of force constants to given forces (4 atoms, 4,046 three-phonon q-points): 4.4 min on 16 vCPUs (AMD EPYC).", "Together these used 22 vCPU-hours."]}}